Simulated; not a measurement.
{"formula": "SrCl2", "space_group": "Fm-3m", "property": "relaxed structure and ground state", "method": {"name": "revPBE", "program": "dft", "in_general": "The crystal is relaxed with density functional theory in a plane-wave PAW code, using revPBE, a GGA functional, with spin. DFT starts from a learned potential's guess (PET-MAD or PET-OMat) where that lies near the starting structure, and from the starting structure too where the guess goes far. A few collinear magnetic orders are tried wherever a moment survives, and the relaxation keeps the starting symmetry unless such an order lowers it. All this is at 0 K, for perfectly ordered crystals, without zero-point energy, spin–orbit coupling, a Hubbard U or long-range dispersion forces."}, "values": {"volume_Å3_per_atom": 30.42, "density_g_per_cm3": 2.88, "formation_energy_eV_per_atom": -2.44, "band_gap_eV": 5.35, "least_direct_gap_eV": 5.65, "magnetic_order": "none"}, "structure": {"cell": {"a": 7.147}, "sites": [["Sr", "4a", 0, 0, 0], ["Cl", "8c", 0.25, 0.25, 0.25]], "relaxed_in": "revPBE", "starting_structure": "a measured one from the Crystallography Open Database", "before_relaxation": {"space_group": "Fm-3m", "cell": {"a": 6.971}, "sites": [["Sr", "4a", 0, 0, 0], ["Cl", "8c", 0.25, 0.25, 0.25]]}}, "measured": ["Measured at an unlisted temperature: a = 6.971 Å (Brauer and Müller, Zeitschrift für anorganische und allgemeine Chemie 295, 218, 1958; COD 1541509). The relaxed volume is 7.8% larger."], "notes_on_the_results": {"notes": ["Relaxed SrCl₂: space group Fm-3m, 3 atoms in the primitive cell, 30.42 Å³ per atom, 2.88 g/cm³", "Neighbours: Sr has 8 Cl at 3.09 Å [SrCl₈ cube]. Cl has 4 Sr at 3.09 Å.", "Formation energy: −2.440 eV per atom, from fcc Sr (space group Fm-3m, ferromagnetic in revPBE, unlike the real metal) and Cl₂ molecules.", "Magnetism: no moments survive from a start with parallel spins.", "Band gap (revPBE): 5.35 eV, indirect, from X to Γ. The least direct gap is 5.65 eV, at Γ."]}, "run_times": {"this_calculation": ["revPBE single point, 2 runs (3 atoms): 2 s (5×5×5 k-mesh, spin-polarised) and 2 s (432 k-points) on 4 vCPUs (Intel Xeon).", "revPBE relaxation (3 atoms, 5×5×5 k-mesh, 4 steps): 4 s on 4 vCPUs (Intel Xeon).", "revPBE single point with band energies, 2 runs (3 atoms, 5×5×5 k-mesh): 1 s (bands at 5 k-points) and 2 s (bands at 29 k-points) on 4 vCPUs (Intel Xeon).", "Together these used 44 vCPU-seconds."]}}